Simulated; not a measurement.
{"material": "A free film of polar orthorhombic (Pca2₁) HfO2 with (111) faces, 5 layers of cations thick, at its crystal's own lattice, with 1 × (H2O taken up) on each face of the cell, with 1 × (H⁺ taken off on the polarisation's positive face and H⁺ added on its negative one) in the cell", "series": ["A free film of polar orthorhombic (Pca2₁) HfO2 with (111) faces, 5 layers of cations thick, at its crystal's own lattice, with n × (H2O taken up) on each face of the cell, with 1 × (H⁺ taken off on the polarisation's positive face and H⁺ added on its negative one) in the cell. What changes is the number n.", "A free film of polar orthorhombic (Pca2₁) HfO2 with (111) faces, 5 layers of cations thick, at its crystal's own lattice, with 1 × (H2O taken up) on each face of the cell. What changes is what cancels the polarisation's bound charge.", "A free film of a compound in the phase polar orthorhombic (Pca2₁) with (111) faces, 5 layers of cations thick, at its crystal's own lattice, with 1 × (H2O taken up) on each face of the cell, with 1 × (H⁺ taken off on the polarisation's positive face and H⁺ added on its negative one) in the cell. What changes is the compound."], "method": "Plane-wave PAW DFT in VASP 6.6.1, with static nuclei and a 600 eV cutoff, on a neutral periodic film of Hf20O42H4 with 14 Å of vacuum and a dipole correction. It was cut from the crystal's r²SCAN+rVV10 structure (indexed on a cell of 5.225, 5.015 and 5.038 Å at 90.0°, 90.0° and 90.0°), with a face of 7.108 × 7.242 Å at 60.8°. Energies are on a 1×2 k-mesh that is shifted off Γ. Levels are on a 2×2 one with Γ, which can miss a band's edge, and so are HSE06's energies, as differences from r²SCAN+rVV10's. One-shot HSE06 is HSE06's energy and levels on r²SCAN+rVV10's orbitals, without self-consistency. There is no vibrational energy, substrate or electrode. The learned potential PET-MAD, with an electrostatic term of ours, relaxed 906 arrangements of a face on 1 cut of the crystal, with the inside held, and then 48 whole films. With its steps, r²SCAN+rVV10 relaxed 3 structures, and this is the lowest that keeps the phase. The others ended +0.00 and +0.00 eV from it. No larger cell was searched, and no other phase unless the film fell into it. Every atom was free, with no symmetry. The other functionals' values are single points on that structure and on its crystal's. By our own marks, a film keeps its phase if at most a twentieth of its middle layers' bonds break, as few are new, and as vectors they lie within 0.35 Å of the crystal's on average. A bond that moves by over 1.2 Å counts as broken.", "known_errors": ["We have no measured energy for this sort of ending.", "The crystals' ionisation energies in HSE06, one-shot or self-consistent, against 9 from photoemission on oxides and GaN: 7% off on average (our mark is 10%), and 3 are too large in size; the changes between them are 71% off (mark 50%), and 24 of 27 go the right way. This missed our marks.", "A search with twice the effort, from another seed, found a lower form, by over 0.02 J/m², in 3 of 34 films with an ending or moved ions that keep their phase. The largest gain was 0.09 J/m², or 8% of their mean surface energy.", "The records give the forms so found, but a film with no such start may have missed as much.", "With hydrogen on the faces, the levels depend on which of several nearly tied arrangements is lowest. In 33 of our first 94 watered films with several forms, those within 0.1 eV of each other differed by over 0.5 eV in the vacuum's step, and by up to 1.9 eV, or 30% of an ionisation energy.", "In PBEsol, Quantum ESPRESSO's energies for each area differ from VASP's by 1.1% on average, in 82 of our bare films.", "On average over the 348 of our bare HfO2 films that had both, one-shot HSE06 differs from self-consistent HSE06 by 0.3% in the energy for each area, +0.05 eV (+0.6%) in the ionisation energy and +0.13 eV (+2.5%) in the gap.", "Another code, our DFT code, with its own PAW files, puts the polar, antipolar and tetragonal crystals' r²SCAN+rVV10 energies over the monoclinic's within 2.1 meV per cation of VASP's, and within 3.5%."], "thickness_at_the_crystal's_density_nm": 1.47, "r²SCAN+rVV10_phase": "Of the 53 bonds that its middle has as cut, it has broken 0, and it has made 0 new. As vectors they lie 0.02 Å from the crystal's. The coordination there is 6.8. So it keeps its phase.", "energies": {"about": "The film's energy over that of its crystal and the gases, for the area of its two faces, so it's their mean. The cell takes up 2 H2O, as free molecules at 0 K.", "surface_energy_J_per_m2": {"r²SCAN+rVV10": 1.014, "r²SCAN": 0.818, "PBEsol": 0.756, "LDA": 0.85, "one-shot HSE06": 0.761, "spread_as_percent_of_the_main_value": 25}, "the_compound's_usual_phase": "monoclinic (P2₁/c)", "the_film's_energy_over_that_phase's_crystal_and_the_gases_meV_per_cation": {"r²SCAN+rVV10": 329.0, "r²SCAN": 291.1, "PBEsol": 271.9, "LDA": 286.9, "one-shot HSE06": 285.2}, "its_own_crystal's_part_of_that_meV_per_cation": {"r²SCAN+rVV10": 44.8, "r²SCAN": 61.7, "PBEsol": 60.0, "LDA": 48.6, "one-shot HSE06": 71.9}, "coverage": "2.23 × (H2O taken up) per nm²", "energy_of_the_change_from_the_bare_film_eV": {"for": "the whole cell", "r²SCAN+rVV10": -4.201, "r²SCAN": -3.831, "PBEsol": -3.736, "LDA": -4.591, "one-shot HSE06": -3.34, "methods_agree_on_the_sign": "yes"}}, "r²SCAN+rVV10_stress": {"about": "The film's stress beyond its crystal's, as the mean of its two faces. It's positive where a face would shrink, and x is along the cell's first axis.", "surface_stress_N_per_m": {"xx": 4.6, "yy": 2.65, "xy": 0.06}}, "r²SCAN+rVV10_polarisation": {"the_crystal's_bound_charge_by_formal_charges": "0.91 e on each face of the cell (33 μC/cm²), positive on the bottom", "opposite_charge_of_the_moved_ions_e": 1, "cations'_mean_shift_against_the_anions_along_x_y_and_the_normal_A": {"in_the_crystal": [0.204, -0.114, -0.168], "in_the_film's_middle": [0.203, -0.119, -0.18]}, "about_that_shift": "The film's is the crystal's, plus the mean change in each middle cation's offset from the centre of the 8 anions that are its nearest in the unstrained crystal. ", "that_shift_in_the_middle_along_the_crystal's_as_percent_of_it": 103}, "levels_eV": {"the_top's_vacuum_over_the_bottom's": {"r²SCAN+rVV10": -0.64, "r²SCAN": -0.63, "PBEsol": -0.63, "LDA": -0.65}, "about_the_edges": "Against the vacuum beside each face. The film's own edges are its last filled and first empty levels, wherever in the film they lie. The crystal's edges are those of the bulk, placed by the mean potential at the middle layers' cations, so they leave out surface states and confinement.", "the_film's_own_edges": {"r²SCAN+rVV10": {"top": {"ionisation_energy": 5.88, "electron_affinity": 1.44}, "bottom": {"ionisation_energy": 6.52, "electron_affinity": 2.08}, "gap": 4.44}, "one-shot HSE06": {"top": {"ionisation_energy": 6.64, "electron_affinity": 0.95}, "bottom": {"ionisation_energy": 7.29, "electron_affinity": 1.59}, "gap": 5.69}}, "the_crystal's_edges": {"r²SCAN+rVV10": {"top": {"ionisation_energy": 6.38, "electron_affinity": 1.41}, "bottom": {"ionisation_energy": 7.02, "electron_affinity": 2.05}, "gap": 4.98}, "one-shot HSE06": {"top": {"ionisation_energy": 7.13, "electron_affinity": 0.9}, "bottom": {"ionisation_energy": 7.78, "electron_affinity": 1.55}, "gap": 6.23}}, "change_in_the_crystal's_ionisation_energy_from_the_bare_film_as_the_faces'_mean": {"r²SCAN+rVV10": -0.7, "one-shot HSE06": -0.69, "methods_agree_on_the_sign": "yes"}}, "r²SCAN+rVV10_structure": {"about": "Coordinations are Hoppe's effective ones, with their weighted bond lengths. An anion's charge is Bader's, with its hydrogens'. A face's anions are those down to 1.2 Å under its outer layer of cations.", "space_group_within_0.05_A": "P1", "its_cut_leaves_two_like_faces": false, "the_crystal": {"coordination": 6.8, "bond_A": 2.131, "bader_charge_e": 2.67, "anions": ["4 O on 3 cations at 2.10 Å, -1.32 e", "4 O on 4 cations at 2.17 Å, -1.34 e"]}, "layers_of_cations_from_the_top": {"coordination": [6.3, 6.8, 6.8, 6.8, 6.1], "bond_A": [2.119, 2.13, 2.131, 2.131, 2.135], "bader_charge_e": [2.65, 2.67, 2.67, 2.66, 2.64]}, "spacings_between_them_A": [2.934, 2.938, 2.933, 2.95], "their_changes_from_the_crystal's_percent": [-0.1, 0.0, -0.2, 0.4], "each_face's_anions_and_any_foreign_ones_inside": {"top": ["4 O on 3 cations at 2.13 Å, -1.33 e", "2 O on 4 cations at 2.17 Å, -1.34 e", "1 OH on 1 cation at 2.07 Å, -0.68 e", "2 OH on 2 cations at 2.14 Å, -0.69 e"], "bottom": ["1 O on 2 cations at 2.02 Å, -1.28 e", "4 O on 3 cations at 2.16 Å, -1.32 e", "2 O on 4 cations at 2.18 Å, -1.34 e", "1 OH on 2 cations at 2.25 Å, -0.68 e"]}, "cell_A": [[7.108, 0.0, 0.0], [3.538, 6.319, 0.0], [0.0, 0.0, 30.2]], "fractional_positions": {"H": "0.7951 0.5615 0.7688; 0.2941 0.2847 0.7567; 0.7888 0.8350 0.7380; 0.3798 0.8369 0.2312", "O": "0.8829 0.6048 0.7525; 0.2674 0.2516 0.7274; 0.7383 0.9695 0.7196; 0.3157 0.8579 0.7097; 0.7903 0.3225 0.7060; 0.1452 0.6449 0.6912; 0.6706 0.6871 0.6674; 0.1341 0.1786 0.6575; 0.5117 0.2627 0.6546; 0.9304 0.9494 0.6289; 0.4014 0.6460 0.6185; 0.9901 0.5409 0.6151; 0.4713 0.9915 0.6101; 0.8037 0.3350 0.5943; 0.3317 0.3612 0.5699; 0.7958 0.8583 0.5596; 0.1738 0.9505 0.5574; 0.5865 0.6321 0.5312; 0.0523 0.3402 0.5226; 0.6515 0.2238 0.5186; 0.1337 0.6761 0.5133; 0.4630 0.0199 0.4977; 0.9921 0.0448 0.4729; 0.4551 0.5375 0.4623; 0.8290 0.6377 0.4593; 0.2440 0.3138 0.4337; 0.7084 0.0279 0.4259; 0.3164 0.9061 0.4220; 0.7950 0.3603 0.4157; 0.1197 0.7041 0.4035; 0.6526 0.7283 0.3736; 0.1125 0.2218 0.3644; 0.4909 0.3210 0.3611; 0.8907 0.0001 0.3389; 0.3427 0.7333 0.3338; 0.9819 0.5873 0.3236; 0.4467 0.0477 0.3185; 0.7643 0.4054 0.2978; 0.3127 0.4002 0.2730; 0.7758 0.8959 0.2673; 0.0791 0.0523 0.2668; 0.4388 0.7183 0.2513", "Hf": "0.9846 0.4740 0.6902; 0.9950 0.9966 0.6900; 0.4742 0.5418 0.6816; 0.4671 0.0157 0.6811; 0.6698 0.6705 0.5930; 0.6504 0.1618 0.5905; 0.1419 0.2162 0.5875; 0.1308 0.7020 0.5833; 0.3259 0.3526 0.4961; 0.3138 0.8425 0.4930; 0.8028 0.8991 0.4899; 0.7914 0.3869 0.4861; 0.9870 0.0341 0.3992; 0.9724 0.5290 0.3951; 0.4609 0.5820 0.3931; 0.4521 0.0708 0.3893; 0.6423 0.7294 0.3014; 0.1229 0.2708 0.2980; 0.6356 0.2008 0.2977; 0.1239 0.7675 0.2889"}}, "run_times": ["a crystal's r²SCAN+rVV10 relaxation in VASP, with steps from PET-MAD (12 atoms): 430 s on 8 vCPUs (AMD EPYC).", "a search of the faces with the learned potential PET-MAD, 5 runs (60 to 66 atoms): 342 to 539 s each on 16 vCPUs (AMD EPYC, Intel Xeon).", "a film's r²SCAN+rVV10 relaxation in VASP, with steps from PET-MAD, 6 runs (60 to 66 atoms): 754 to 993 s each on 16 vCPUs (AMD EPYC).", "relaxations with the learned potential PET-MAD, 2 runs (60 to 66 atoms): 42 to 81 s each on 8 vCPUs (AMD EPYC, Intel Xeon).", "a film's single points in VASP, in r²SCAN+rVV10, r²SCAN, PBEsol and the LDA, with Bader's charges by critic2, 2 runs (60 to 66 atoms): 958 to 1,429 s each on 16 vCPUs (AMD EPYC, Intel Xeon).", "a film's one-shot HSE06 single point in VASP, after one in r²SCAN+rVV10, 2 runs (60 to 66 atoms): 1,053 to 1,226 s each on 16 vCPUs (AMD EPYC).", "a crystal's single points in VASP, in r²SCAN+rVV10, r²SCAN, PBEsol and the LDA, with Bader's charges by critic2, 2 runs (12 atoms): 207 to 257 s each on 8 vCPUs (AMD EPYC).", "a crystal's one-shot HSE06 single point in VASP, after one in r²SCAN+rVV10, 3 runs (12 atoms): 124 to 188 s each on 8 vCPUs (AMD EPYC).", "a crystal's r²SCAN+rVV10 relaxation in VASP, with steps from PET-MAD (12 atoms): 473 s on 16 vCPUs (AMD EPYC).", "a crystal's single points in VASP, in r²SCAN+rVV10, r²SCAN, PBEsol and the LDA, with Bader's charges by critic2 (12 atoms): 176 s on 16 vCPUs (AMD EPYC).", "a molecule's r²SCAN+rVV10 relaxation in VASP, and its single points in the other functionals (3 atoms): 457 s on 16 vCPUs (AMD EPYC)."]}